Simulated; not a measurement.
{"formula": "HfCrAl", "space_group": "Imma", "property": "Bader charges", "method": {"name": "r²SCAN, with Bader's analysis of the density", "program": "our DFT code", "known_error": "In our tests on over 100 crystals, our DFT code's and VASP's mean charges of an element differed by 0.01 e in the median, and by about 0.3 e at most, in perchlorates, where our DFT code's match a calculation with all the electrons."}, "notes": ["Sites are numbered by element in the order of the structure's list, and are given only where an element's atoms differ by 0.05 e or more.", "A range is over the atoms of one site, which the magnetic order or its distortion makes unlike.", "A Bader charge is not an oxidation state: in a salt it's usually smaller, and in an alloy it also counts how the atoms share the space.", "Our own script averages the atoms' charges, and gives any maximum of the density on a bond between two like atoms of a non-metal or metalloid to those atoms.", "Electrons between the atoms, as in an electride, count as an atom's unless the density has a maximum there.", "The values leave out spin–orbit coupling.", "The remaining notes are on the crystal's structure and ground state.", "r²SCAN puts the magnetic metals Cr, Fe and Co too low in energy beside many of their compounds, so one that has been made can seem unstable, most of all where that element is among its competing phases.", "r²SCAN can give a metal moments that are too large, or that the real one lacks, and can choose the wrong order.", "r²SCAN's large moments on Cr made several metals' volumes over 5% too large in our tests."], "caution": "The crystal's structure or ground state is in some doubt; see the notes after the results.", "values": {"mean_charges_e": {"Hf": 1.01, "Cr": -0.65, "Al": -0.36}, "charges_of_unlike_sites_e": {"Al": {"from": -0.41, "to": -0.31}}, "mean_basin_volumes_Å3": {"Hf": 17.1, "Cr": 17.4, "Al": 16.4}}, "structure": {"cell": {"a": 5.187, "b": 5.304, "c": 7.4}, "sites": [["Hf", "4e", 0, 0.25, 0.6215], ["Cr", "4c", 0.25, 0.25, 0.25], ["Al", "4a", 0, 0, 0]], "relaxed_in": "r²SCAN", "starting_structure": "a calculated one from the Alexandria database"}, "ground_state": {"method": "r²SCAN", "program": "our DFT code", "energy_above_hull_meV_per_atom": 47, "magnetic_order": "antiferromagnetic"}, "notes_on_the_results": {"notes": ["The remaining notes are on the crystal's structure and ground state.", "In its magnetic order, a distortion strains the crystal by up to 0.6% and shifts atoms by up to 0.01 Å, which is averaged out in the structure that is given."]}, "run_times": {"this_property": ["Our DFT code, r²SCAN single point with Bader charges (12 atoms, 480 k-points, spin-polarised): 35 s on 16 vCPUs (AMD EPYC)."]}}